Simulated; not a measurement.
{"formula": "Ni8Rh2Ge", "space_group": "C2/m", "property": "electric field gradients and quadrupole couplings", "method": {"name": "r²SCAN", "program": "our DFT code", "known_error": "In our tests on 74 crystals, none a known magnet or with a U, 83 quadrupole couplings lay typically 10% from the measured ones, but small ones can be far off, and in four salts with nearly degenerate d orbitals Fe's Mössbauer splittings were mostly 1.6 to 3 times too large."}, "notes": ["The gradients are for atoms at rest. Vzz is the tensor's principal value of largest size. A coupling is the size of eQVzz/h, for the isotope's tabulated quadrupole moment Q (Stone, IAEA, INDC(NDS)-0833, 2021). A site's number counts its element's sites in the structure's order.", "The gradient at Ni1, Ni2, Ni3 and Ni4 is less sure than the known error says. In our repeats of gradients over 0.3 × 10²¹ V/m² that passed our other checks, our DFT code's and VASP's sizes differed by over a quarter at 17 of 48 sites of Ni and 12 of 44 of Ir, against 4% of all others.", "The gradients are those of the magnetic state, whose order, uneven filling of the orbitals or slight distortion can give a site a gradient or an asymmetry that the structure's symmetry forbids. Where it makes a site's atoms differ, the largest is given. An NQR line leaves out the hyperfine field of that order, which would split it.", "The remaining notes are on the crystal's structure and ground state.", "r²SCAN can give a metal moments that are too large, or that the real one lacks, and can choose the wrong order."], "caution": "Some of these results are doubtful; see the notes after them.", "structure": {"cell": {"a": 12.871, "b": 3.573, "c": 5.676, "beta": 105.8}, "sites": [["Ni", "4i", 0.0878, 0, 0.4496], ["Ni", "4i", 0.1799, 0, 0.9131], ["Ni", "4i", 0.3667, 0, 0.8225], ["Ni", "4i", 0.4554, 0, 0.2756], ["Rh", "4i", 0.276, 0, 0.3584], ["Ge", "2a", 0, 0, 0]], "relaxed_in": "r²SCAN", "starting_structure": "a calculated one from the Alexandria database"}, "values": {"sites": {"Ni1": {"Vzz_1e21_V_per_m2": -2.43, "asymmetry": 0.15, "isotope": "61Ni", "quadrupole_coupling_size_MHz": 9.53, "highest_NQR_line_MHz": 4.79}, "Ni2": {"Vzz_1e21_V_per_m2": 1.33, "asymmetry": 0.46, "isotope": "61Ni", "quadrupole_coupling_size_MHz": 5.2, "highest_NQR_line_MHz": 2.69}, "Ni3": {"Vzz_1e21_V_per_m2": 1.14, "asymmetry": 0.86, "isotope": "61Ni", "quadrupole_coupling_size_MHz": 4.46, "highest_NQR_line_MHz": 2.49}, "Ni4": {"Vzz_1e21_V_per_m2": -0.94, "asymmetry": 0.51, "isotope": "61Ni", "quadrupole_coupling_size_MHz": 3.68, "highest_NQR_line_MHz": 1.92}, "Rh": {"Vzz_1e21_V_per_m2": -1.07, "asymmetry": 0.98}, "Ge": {"Vzz_1e21_V_per_m2": 1.08, "asymmetry": 0.22, "Vzz_axis": "at 44° to its shortest bond (to Ni)", "isotope": "73Ge", "quadrupole_coupling_size_MHz": 5.12, "highest_NQR_line_MHz": 0.85}}}, "ground_state": {"method": "r²SCAN", "program": "our DFT code", "energy_above_hull_meV_per_atom": 74, "magnetic_order": "ferromagnetic"}, "notes_on_the_results": {"notes": ["By Löwdin's projections, Ge's p orbital along the axis of Vzz holds 1.09 electrons, and the two across it 1.09 each on average. These counts move charge from anions to cations, so they compare only between sites with like neighbours, and to about 0.03 electron. In our tests an imbalance of under 0.2 electron followed the gradient poorly.", "At Ni1, Ni2, Ni3, Ni4 and Rh, a coarser mesh of k-points may change the gradient by up to a quarter, or by 0.04 × 10²¹ V/m² where it is small.", "Where the asymmetry is near 1, Vzz's sign and axis say little.", "The remaining notes are on the crystal's structure and ground state.", "The ground state leaves out spin–orbit coupling, which is strong on Rh, and can change or remove the moments, and with them the order and any gap."]}, "run_times": {"this_property": ["Our DFT code, r²SCAN single point with electric field gradients, 2 runs (11 atoms, spin-polarised): 2.5 min (800 k-points) and 3.4 min (1,617 k-points) on 16 vCPUs (Intel Xeon).", "Our DFT code, r²SCAN single point (11 atoms, 768 k-points, spin-polarised): 2.3 min on 16 vCPUs (Intel Xeon).", "Together these used 2.2 vCPU-hours."]}}